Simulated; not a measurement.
{"formula": "Sr2CaWO6", "space_group": "I4/m", "property": "point defect", "of": {"defect": "Li on Ca's site"}, "method": {"name": "r²SCAN supercell at one k-point, searched from several starting structures in PBEsol, corrected for its size, and set against HSE06's band edges", "program": "VASP 6.6.1, with our DFT code for the band edges and the permittivity, and pydefect 0.10.1 for the correction", "known_error": "Twenty-four acceptors' levels were 0.26 eV from measured ones on average, and mostly too deep; formation energies were 0.5 eV off for Schottky and Frenkel pairs, nearly all in halides, and a like calculation of neutral oxygen vacancies was 0.8 eV off."}, "notes": ["Charges from +1 to −1 were calculated, in a supercell of 60 atoms whose images lie 10.0 Å apart. There, at one mean-value k-point, away from Γ, VASP relaxed eleven defect structures with PBEsol, and then, with r²SCAN, the best at each charge that the defect held. A relaxation stops, often at its first step in the second functional, once it is predicted to gain under 4 meV more in the first or 8 meV in the second, and that gain is counted. One that runs out of steps may have up to 50 meV left. The size correction (after Kumagai and Oba) uses a static permittivity of 18 to 32 by axis.", "This Li has no valence electron left to give once the defect's charge is −1, so at +1 the further holes are on the host's atoms. Only the nearest neighbours are listed, so longer bonds may be left out. In such a compound of W, HSE06's gap may be too wide as well as too narrow, and the levels' depths err with it. The edges' error also passes into the formation energies of charged states, and of those with a shallow or localised carrier.", "The remaining notes are on the crystal's structure and ground state.", "A real form can lie above another if it is made at high pressure or temperature. DFT can also misrank two forms, as r²SCAN puts rutile above anatase, and hcp Co above bcc.", "In a wide-gap oxide of Ti, V, Nb, Ta, Mo or W, the gap in r²SCAN is typically 0 to 15% below the measured edge of absorption, by our tests."], "caution": "Some of these results are doubtful; see the notes after them.", "values": {"host_band_gap_eV": 4.53, "stable_charges": [-1], "further_charges_may_be_stable": true, "transition_levels": [], "formation_energy_with_fermi_level_at_valence_band_top_eV": {"-1": 2.12}, "formation_energy_with_fermi_level_in_mid_gap_eV": -0.14, "growth_for_these_energies": {"favours_the_defect": "most", "chemical_potentials_from_elements_at_0_K_eV": {"Li": -2.58, "Ca": -5.55}, "in_equilibrium_with": ["O₂ gas at 1000 K and 1 bar", "solid Sr₃WO₆ from the Materials Project", "solid Sr₂WO₅ from our own calculations", "solid Li₄WO₅ (structure by analogy)"]}}, "structure": {"cell": {"a": 5.754, "c": 8.355}, "sites": [["Sr", "4d", 0, 0.5, 0.25], ["Ca", "2a", 0, 0, 0], ["W", "2b", 0, 0, 0.5], ["O", "4e", 0, 0, 0.2694], ["O", "8h", 0.2091, 0.3366, 0]], "relaxed_in": "r²SCAN", "starting_structure": "a calculated one from the Materials Project"}, "ground_state": {"method": "r²SCAN", "program": "our DFT code", "energy_above_hull_meV_per_atom": 17, "magnetic_order": "none"}, "notes_on_the_results": {"notes": ["The perfect crystal gains by a distortion that a defect or a carrier set off in another calculation, so it is probably unstable at 0 K, and these numbers are for the undistorted form.", "Aligned by the mean electrostatic potential, HSE06's valence-band top lies 0.73 eV below r²SCAN's, and its conduction-band bottom 0.40 eV above r²SCAN's, whose gap is 3.40 eV with the supercell's settings. These values leave out spin–orbit coupling, which narrows the ground state's gap by 0.03 eV. Unless it is said below, a deep level stays put while those edges move, so its depth changes by that edge's shift.", "At a charge of −1, it has 6 O at 2.13 to 2.29 Å, where Ca had 6 O at 2.25 to 2.28 Å. At a charge of +1, it has 5 O at 2.03 to 2.38 Å, where Ca had 6 O at 2.25 to 2.28 Å (of which 1 O is now 2.53 Å away), and one O atom has moved 0.9 Å off its site, and two O have formed a bond of 1.51 Å.", "The following capture's numbers are only for information, and aren't settled, since the energy of one of its two charges isn't. At a charge of 0 the defect can capture an electron from the conduction-band bottom, which frees 3.70 eV. The atoms then move, by 6.9 amu^½ Å in mass-weighted distance, and give 1.69 eV to phonons, so the emission peaks at 2.02 eV. Of that relaxation, 0.41 eV is the correction for the cell's size, mostly for the ions' polarisation beyond it. The motion and its forces are only those within the cell. By the forces that set off that motion, the phonons' mean energy is 48 meV, and so the Huang–Rhys factor is 35. That makes the band 0.67 eV wide at half its height in the cold, and 0.78 eV at 300 K. The two states' parabolas cross 0.60 eV up, which is the classical barrier to capture without light. Any error in HSE06's gap passes into these energies. This capture is at the level (0/−1), 0.83 eV above the valence-band top and 3.70 eV below the conduction-band bottom. That isn't among the levels above, since the state at a charge of 0 misses being stable by 0.19 eV where it comes nearest. In that state, with one unpaired electron and 87% of the atoms' spin on two O, it has 6 O at 2.13 to 2.33 Å, where Ca had 6 O at 2.25 to 2.28 Å.", "At a charge of +1, but for the move of the valence-band top to HSE06's, holes are bound hardly more deeply than in the perfect crystal, if at all, and may lie on the host. So that charge isn't counted. Whether a charge more positive than −1 is stable isn't known, since that turns on an energy that this method can't give.", "These numbers aren't settled, and are only for information. With the Fermi level at the valence-band top, the formation energy came out at 0.09 eV at a charge of +1 and 1.29 eV at 0. Counted from the valence-band top, the runs put the level (+1/−1) at 1.02 eV.", "O₂ is taken as no richer than at 1000 K and 1 bar, and all else is at 0 K. With the Fermi level less than 2.41 eV below the conduction-band bottom its energy is below zero, so it would form until it had pushed the Fermi level back.", "The remaining notes are on the crystal's structure and ground state.", "The crystal lies 17 meV per atom above another structure of this formula, a measured one (COD 2104688) in space group P2_1/c."]}, "run_times": {"this_property": ["Our DFT code, HSE06 single point with band energies (10 atoms, 4×4×4 k-mesh, bands at 3 k-points): 25 s on 16 vCPUs (AMD EPYC).", "Our DFT code, r²SCAN single point with band energies (10 atoms, 5×5×5 k-mesh, bands at 4 k-points): 8 s on 4 vCPUs (AMD EPYC).", "Our DFT code, r²SCAN DFPT Γ-point phonons, permittivity and Born charges with their ground state (10 atoms, 4×4×4 k-mesh, further k-points of its own for the field's response): 13 s on 16 vCPUs (AMD EPYC).", "pydefect, finite-size charge corrections, 11 runs: 2 to 3 s each on 4 vCPUs (Intel Xeon), summing to 23 s.", "Its runs, timed or not, include those on the perfect crystal, and any on an element, but not those behind its hull of competing phases."]}}